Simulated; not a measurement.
{"formula": "Cs4InSbCl12", "space_group": "P4/mmm", "property": "electric field gradients and quadrupole couplings", "method": {"name": "r²SCAN+rVV10", "program": "dft", "known_error": "In our tests on 74 crystals, 83 quadrupole couplings of various elements lay typically 10% from the measured ones, and within 25% four times in five, though small ones can be far off."}, "notes": ["The gradients are for atoms at rest. Vzz is the tensor's principal value of largest size. A coupling is the size of eQVzz/h, for the isotope's tabulated quadrupole moment Q (Stone, IAEA, INDC(NDS)-0833, 2021). A site's number counts its element's sites in the structure's order.", "Spin–orbit coupling is left out, which can move the gradients at and beside In and Sb. In our tests it moved some heavy elements' by next to nothing, and Bi's in Bi₂Se₃ by over half.", "The remaining notes are on the crystal's structure and ground state.", "The gap of a halide in r²SCAN+rVV10 is typically 25 to 35% too narrow, by our tests."], "structure": {"cell": {"a": 7.31, "c": 10.177}, "sites": [["Cs", "4i", 0, 0.5, 0.2302], ["In", "1a", 0, 0, 0], ["Sb", "1d", 0.5, 0.5, 0.5], ["Cl", "2g", 0, 0, 0.2505], ["Cl", "2h", 0.5, 0.5, 0.2651], ["Cl", "4j", 0.2445, 0.2445, 0], ["Cl", "4k", 0.268, 0.268, 0.5]], "relaxed_in": "r²SCAN+rVV10", "starting_structure": "a calculated one from the Materials Project"}, "values": {"sites": {"Cs": {"Vzz_1e21_V_per_m2": -2.67, "asymmetry": 0.41, "isotope": "133Cs", "quadrupole_coupling_size_MHz": 0.221, "highest_NQR_line_MHz": 0.047}, "In": {"Vzz_1e21_V_per_m2": 1.24, "asymmetry": 0.0, "isotope": "115In", "quadrupole_coupling_size_MHz": 23.2, "highest_NQR_line_MHz": 3.87}, "Sb": {"Vzz_1e21_V_per_m2": -1.09, "asymmetry": 0.0, "isotope": "121Sb", "quadrupole_coupling_size_MHz": 14.4, "highest_NQR_line_MHz": 4.31}, "Cl1": {"Vzz_1e21_V_per_m2": 10.1, "asymmetry": 0.0, "Vzz_axis": "along c (towards a neighbouring In)", "isotope": "35Cl", "quadrupole_coupling_size_MHz": 20.0, "highest_NQR_line_MHz": 10.0}, "Cl2": {"Vzz_1e21_V_per_m2": 24.1, "asymmetry": 0.0, "Vzz_axis": "along c (towards a neighbouring Sb)", "isotope": "35Cl", "quadrupole_coupling_size_MHz": 47.7, "highest_NQR_line_MHz": 23.8}, "Cl3": {"Vzz_1e21_V_per_m2": 10.2, "asymmetry": 0.05, "Vzz_axis": "at right angles to c (towards a neighbouring In)", "isotope": "35Cl", "quadrupole_coupling_size_MHz": 20.1, "highest_NQR_line_MHz": 10.1}, "Cl4": {"Vzz_1e21_V_per_m2": 23.7, "asymmetry": 0.03, "Vzz_axis": "at right angles to c (towards a neighbouring Sb)", "isotope": "35Cl", "quadrupole_coupling_size_MHz": 46.7, "highest_NQR_line_MHz": 23.4}}}, "ground_state": {"method": "r²SCAN+rVV10", "program": "dft", "energy_above_hull_meV_per_atom": 0, "magnetic_order": "none"}, "notes_on_the_results": {"notes": ["By Löwdin's projections, Cl2's p orbital along the axis of Vzz holds 1.50 electrons, and the two across it 1.89 each on average; Cl3's p orbital along the axis of Vzz holds 1.71 electrons, and the two across it 1.86 each on average; Cl4's p orbital along the axis of Vzz holds 1.51 electrons, and the two across it 1.90 each on average. These counts move charge from anions to cations, so they compare only between sites with like neighbours, and to about 0.03 electron. In our tests such counts followed large changes of a gradient, but not always those of about 10%."]}, "run_times": {"this_property": ["r²SCAN+rVV10 single point with electric field gradients (18 atoms, 72 k-points): 56 s on 4 vCPUs (Intel Xeon).", "r²SCAN+rVV10 single point (18 atoms, 72 k-points): 59 s on 4 vCPUs (Intel Xeon).", "Together these used 7.7 vCPU-minutes."]}}